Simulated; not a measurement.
{"formula": "Mo2Se3S", "space_group": "P3m1", "property": "point defect", "of": {"defect": "S vacancy"}, "method": {"name": "r²SCAN+rVV10 supercell at one k-point, searched from several starting structures in PBEsol, corrected for its size, and set against HSE06's band edges", "program": "VASP 6.6.1, with our DFT code for the band edges and the permittivity, and pydefect 0.10.1 for the correction", "known_error": "Seven anion vacancies' levels were 0.6 eV from measured ones on average; formation energies were 0.5 eV off for Schottky and Frenkel pairs, nearly all in halides, and a like calculation of neutral oxygen vacancies was 0.8 eV off."}, "notes": ["Charges from +2 to −2 were calculated, in a supercell of 54 atoms whose images lie 9.8 Å apart. There, at one mean-value k-point, away from Γ, VASP relaxed nine defect structures with PBEsol, and then, with r²SCAN+rVV10, the best at each charge that the defect held. A relaxation stops, often at its first step in the second functional, once it is predicted to gain under 4 meV more in the first or 8 meV in the second, and that gain is counted. One that runs out of steps may have up to 50 meV left. The size correction (after Kumagai and Oba) uses a static permittivity of 6.6 to 16.1 by axis."], "caution": "Some of these results are doubtful; see the notes after them.", "structure": {"cell": {"a": 3.271, "c": 12.923}, "sites": [["Mo", "1a", 0, 0, 0], ["Mo", "1b", "1/3", "2/3", 0.4902], ["Se", "1a", 0, 0, 0.361], ["Se", "1a", 0, 0, 0.6193], ["Se", "1b", "1/3", "2/3", 0.8699], ["S", "1b", "1/3", "2/3", 0.117]], "relaxed_in": "r²SCAN+rVV10", "starting_structure": "a calculated one from the Open Quantum Materials Database"}, "values": {"host_band_gap_eV": 1.22, "stable_charges": [0, -1], "transition_levels": [{"charges": "0/-1", "above_valence_band_eV": 0.87, "below_conduction_band_eV": 0.35}], "formation_energy_with_fermi_level_at_valence_band_top_eV": {"0": 1.98, "-1": 2.85, "-2": 4.44}, "formation_energy_with_fermi_level_in_mid_gap_eV": 1.98, "growth_for_these_energies": {"favours_the_defect": "most", "chemical_potentials_from_elements_at_0_K_eV": {"S": -1.49}, "in_equilibrium_with": ["the phases into which the crystal would decompose, in its place", "elemental Mo", "solid MoSe₂ from the Materials Project"]}, "opposite_growth": {"chemical_potentials_from_elements_at_0_K_eV": {"S": -0.36}, "in_equilibrium_with": ["the phases into which the crystal would decompose, in its place", "elemental Se", "solid Mo₃Se₄S₂ from our own calculations"], "adds_to_formation_energy_eV": 1.13}, "unpaired_electrons": {"0": 0, "-1": 1}, "capture_of_a_carrier": {"charge_before": -1, "captures": "hole", "zero_phonon_line_eV": 0.87, "relaxation_energy_eV": 0.07, "mean_phonon_energy_meV": null, "huang_rhys_factor": null, "classical_barrier_to_nonradiative_capture_eV": null, "emission_peak_if_radiative_eV": 0.8, "emission_width_at_300_K_eV": 0.14}}, "ground_state": {"method": "r²SCAN+rVV10", "program": "our DFT code", "energy_above_hull_meV_per_atom": 7, "magnetic_order": "none"}, "notes_on_the_results": {"notes": ["Aligned by the mean electrostatic potential, HSE06's valence-band top lies 0.23 eV below r²SCAN+rVV10's, and its conduction-band bottom 0.12 eV above r²SCAN+rVV10's, whose gap is 0.86 eV with the supercell's settings. Unless it is said below, a deep level stays put while those edges move, so its depth changes by that edge's shift.", "At a charge of 0, its 3 nearest Mo (at first 2.42 Å away) move by under 0.05 Å on average. At a charge of −1, with one unpaired electron and 88% of the atoms' spin on three Mo, its 3 nearest Mo (at first 2.42 Å away) move by under 0.05 Å on average.", "These energies put the crystal 7 meV per atom above its competing phases of other formulas, which is within the functional's error, so it is taken as level with them, which narrows the chemical potentials' range or fixes them.", "At a charge of −1 the defect can capture a hole from the valence-band top, which frees 0.87 eV. The atoms then move, by 1.2 amu^½ Å in mass-weighted distance, and give 0.07 eV to phonons, so the emission peaks at 0.80 eV. They relax too little within the cell for the phonons' energy to be told from noise, but by a classical estimate the band is 0.14 eV wide at half its height at 300 K. As it came, that energy is 25 meV, for a Huang–Rhys factor of 2.9, which is only for information. The two states' parabolas cross 2.2 eV up, which is the classical barrier to capture without light. Any error in HSE06's gap passes into these energies. With so little relaxation the barrier can't be told from noise either. In our tests in GaN, this method's emission peaks were 0.15 to 0.9 eV too low.", "The remaining notes are on the crystal's structure and ground state.", "At its size, the gap in r²SCAN+rVV10 is typically 20 to 40% too narrow, by our tests, and can be under half the real one."]}, "run_times": {"this_property": ["Our DFT code, r²SCAN single point, 2 runs (6 atoms): 4 s (98 k-points) and 7 s (432 k-points) on 4 vCPUs (AMD EPYC).", "Our DFT code, r²SCAN single point with band energies, 3 runs (6 atoms, 225 k-points): from 5 s (bands at 12 k-points) to 13 s (bands at 123 k-points) on 4 vCPUs (AMD EPYC), summing to 27 s.", "Our DFT code, HSE06 single point with band energies (6 atoms, 144 k-points, bands at 2 k-points): 42 s on 16 vCPUs (AMD EPYC).", "Our DFT code, HSE06 single point (6 atoms, 144 k-points): 31 s on 16 vCPUs (AMD EPYC).", "Our DFT code, r²SCAN DFPT Γ-point phonons, permittivity and Born charges with their ground state (6 atoms, 225 k-points, 225-point k-mesh for the density and further k-points of its own for the field's response): 28 s on 16 vCPUs (AMD EPYC).", "pydefect, finite-size charge corrections, 10 runs: 1 to 2 s each on 4 vCPUs (AMD EPYC), summing to 18 s.", "Its runs, timed or not, include those on the perfect crystal, and any on an element, but not those behind its hull of competing phases."]}}